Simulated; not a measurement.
{"formula": "LiTlZrBr6", "space_group": "P-31c", "property": "band gap", "method": {"name": "HSE06, without phonons or spin–orbit coupling, but for the values that name the coupling", "program": "dft", "known_error": "In our tests on 150 semiconductors to which it gave 1 to 4 eV, HSE06 missed the measured gap by 0.3 eV on average, and was up to about 1 eV too narrow in ionic ones."}, "notes": ["The change that spin–orbit coupling makes to the gap is from HSE06 made self-consistent with it.", "In our tests on five halides of Tl or Pb, HSE06's gap with the coupling was 0.4 to 1.0 eV narrower than the measured one."], "values": {"band_gap_eV": 2.96, "gap_type": "indirect", "valence_top_at": "Γ", "conduction_bottom_at": "M", "least_direct_gap_eV": 3.16, "least_direct_gap_at": "Γ", "band_gap_with_spin_orbit_eV": 2.9, "least_direct_gap_with_spin_orbit_eV": 3.08}, "structure": {"cell": {"a": 6.957, "c": 13.778}, "sites": [["Li", "2c", "1/3", "2/3", 0.25], ["Tl", "2b", 0, 0, 0], ["Zr", "2d", "2/3", "1/3", 0.25], ["Br", "12i", 0.0083, 0.3797, 0.6385]], "relaxed_in": "r²SCAN+rVV10", "starting_structure": "a calculated one from the Alexandria database"}, "ground_state": {"method": "r²SCAN+rVV10", "program": "dft", "energy_above_hull_meV_per_atom": 41, "band_gap_eV": 2.38, "band_gap_with_spin_orbit_eV": 2.33, "magnetic_order": "none"}, "run_times": {"this_property": ["HSE06 single point with band energies (18 atoms, 32 k-points, bands at 1 k-point): 33 s on 32 vCPUs (Intel Xeon).", "HSE06 single point (18 atoms, 12 k-points): 21 s on 16 vCPUs (Intel Xeon).", "HSE06+SOC single point (18 atoms, 12 k-points): 70 s on 16 vCPUs (Intel Xeon).", "Together these used 42 vCPU-minutes."]}}